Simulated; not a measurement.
{"material": "amorphous Si₇₈Mg₂₂ oxide", "nominal_atomic_percent": {"Mg": 7.91, "O": 64.03, "Si": 28.06}, "how_its_cells_were_made": "The learned potential PET-MAD-S 1.6 cooled 6 melts of about 100 atoms (starting temperature 3800 to 4300 K) at 83 to 95 K/ps, with its pressure corrected to DFT's, to 45% of their starting temperature, and then to 300 K in a few ps. VASP, in r²SCAN+rVV10 without spin, then relaxed each glass's atoms and volume at 0 K. Springs kept the hot anions from pairing. So fast a quench leaves more disorder than a real glass has, and the composition may really crystallise or unmix.", "cell": "Number 1 of 6. One cell's values scatter about the glass's.", "atoms_in_the_cell": {"Mg": 8, "O": 64, "Si": 28}, "structure": {"method": "A learned potential's quench, last relaxed in r²SCAN+rVV10 by our DFT code.", "cubic_cell_side_angstrom": 11.432, "positions_angstrom": {"Mg": [[5.01, 3.79, 8.49], [5.02, 9.73, 6.84], [5.85, 6.93, 9.49], [1.5, 4.37, 3.03], [2.92, 9.31, 3.78], [6.85, 11.21, 1.6], [0.3, 7.51, 4.71], [2.34, 1.4, 3.65]], "O": [[10.61, 11.19, 3.09], [2.45, 3.21, 4.5], [2.57, 0.92, 10.06], [7.22, 6.56, 5.93], [0.98, 0.26, 4.87], [6.12, 8.21, 7.95], [8.05, 11.09, 3.52], [11.24, 4.17, 1.36], [2.47, 0.97, 6.89], [3.7, 9.92, 10.85], [0.14, 5.68, 3.99], [0.1, 7.65, 9.21], [10.39, 9.97, 5.36], [3.12, 9.48, 6.01], [0.59, 8.64, 6.62], [8.79, 3.41, 0.63], [2.79, 5.64, 2.23], [1.57, 9.94, 9.28], [2.97, 8.38, 1.79], [9.42, 7.04, 4.43], [5.71, 0.85, 2.7], [9.47, 5.93, 0.43], [8.49, 4.35, 7.93], [7.64, 11.29, 6.12], [1.13, 2.72, 8.86], [7.36, 2.57, 6.21], [10.73, 1.68, 0.51], [3.36, 11.05, 3.19], [4.18, 1.15, 4.9], [7.75, 8.95, 5.13], [9.86, 9.23, 7.96], [2.14, 7.84, 10.84], [4.79, 7.46, 6.05], [5.53, 5.7, 7.95], [2.56, 7.85, 8.18], [2.21, 7.07, 5.64], [3.91, 7.44, 3.75], [5.63, 10.42, 4.69], [0.1, 11.24, 7.3], [1.62, 2.93, 11.38], [8.9, 1.66, 7.76], [8.16, 0.67, 0.52], [6.97, 7.2, 3.34], [9.63, 4.78, 5.6], [11.1, 4.6, 7.76], [0.93, 9.18, 3.84], [7.07, 6.05, 10.54], [4.93, 0.16, 7.31], [5.17, 7.0, 1.47], [9.04, 7.73, 10.01], [9.25, 4.86, 2.88], [7.73, 7.81, 0.89], [4.02, 5.1, 5.26], [1.2, 2.37, 2.42], [0.31, 2.35, 6.45], [1.59, 10.33, 0.4], [6.55, 2.81, 8.81], [4.21, 2.88, 6.69], [3.58, 3.41, 9.64], [2.07, 4.31, 6.88], [9.51, 1.25, 5.07], [6.12, 9.46, 2.06], [9.65, 6.69, 7.58], [9.19, 1.91, 2.59]], "Si": [[9.98, 7.78, 8.73], [9.65, 4.59, 1.31], [9.68, 5.1, 7.2], [2.35, 10.85, 10.42], [7.82, 7.41, 4.67], [9.34, 0.68, 3.56], [1.55, 8.3, 9.4], [0.47, 2.67, 1.03], [4.06, 1.2, 6.54], [0.8, 3.5, 7.51], [7.75, 2.9, 7.83], [6.49, 7.93, 1.93], [8.3, 6.81, 11.17], [8.38, 1.3, 6.25], [9.13, 1.83, 0.93], [0.95, 0.88, 6.43], [2.21, 8.37, 6.69], [3.16, 3.81, 5.79], [7.27, 10.44, 4.81], [3.74, 6.66, 5.15], [10.89, 9.82, 6.9], [3.71, 6.9, 2.18], [6.01, 6.89, 6.99], [9.98, 5.47, 4.18], [2.32, 2.56, 9.97], [2.65, 9.06, 0.39], [4.8, 0.15, 3.74], [0.05, 10.47, 4.23]]}}, "density": {"method": "The volume that VASP's r²SCAN+rVV10 gave after the learned potential's quench.", "known_error": "It was 4% from the measured density (root mean square) in 45 oxide glasses and dense films.", "g_per_cm3": 2.23}, "thermal_conductivity": {"method": "Calculated by the harmonic theory of Allen and Feldman, in r²SCAN+rVV10 without spin, by our plane-wave PAW DFT code. That relaxed the cell's atoms again at its volume, to 0.003 eV/Å, and found its force constants by perturbation theory, at 500 eV and Γ. They were interpolated to 4×4×4 wavevectors, with the long-ranged forces of the Born charges. A mode's diffusivity sums its couplings to the others by the heat flux, and we gave that sum's delta function a Gaussian's standard deviation of 1.5 meV, which is four spacings of the lower half of the modes. The modes have Bose–Einstein statistics, and the structure is frozen at every temperature. Anharmonicity, the long free paths of sound waves, any electrons' heat and a film's interfaces are left out.", "known_error": "It usually reads low, and it failed its check on films. For about 55 bulk oxide glasses at room temperature, it gave a median 0.8 of the measured value, and 0.65 to 1.1 for eight in ten. About a quarter of those were measured as diffusivities, which we multiplied by our own heat capacities. For 19 oxide and nitride films the median was 0.8 too, but that range was 0.5 to 1.6, and it predicted the changes between one laboratory's films no better than assuming none. In–Zn and In–Ga–Zn oxides read 0.45 to 0.75, and no oxide of Hf or Zr could be checked. Other temperatures are nearly unchecked, and the cold values can be much lower still, as Si₃N₄'s was at 100 K.", "at_300_k_w_per_m_k": 0.707, "along_x_y_and_z_at_300_k_w_per_m_k": [0.661, 0.829, 0.632], "by_temperature_w_per_m_k": {"100 K": 0.345, "150 K": 0.483, "200 K": 0.581, "250 K": 0.653, "300 K": 0.707, "400 K": 0.782, "500 K": 0.829, "600 K": 0.86}}, "dielectric_response": {"method": "Perturbation theory in r²SCAN+rVV10 by our DFT code, on a shifted 2×2×2 mesh, with the ions' part from the harmonic modes at Γ. One soft mode can dominate that part in a cell.", "known_error": "These weren't themselves checked against measurements. In 356 oxide cells both constants were a median 2% above those of a method in VASP, whose static constant erred by about 25% against measured oxides. That one was 1.6 to 1.8 times too high for five of nine films with much La or Zr, and only 0.4 to 0.6 of the four highest measured constants, those of Nb₂O₅, SrTa₂O₆, LaLuO₃ and a bismuth borate.", "electronic_dielectric_constant": 2.18, "static_dielectric_constant": 4.43, "mean_born_charges_e": {"Mg": 1.97, "O": -1.56, "Si": 3.01}}, "run_times": ["r²SCAN+rVV10 relaxation, perturbation theory with a field and Allen–Feldman sums in our DFT code (100 atoms): 467 s on 16 vCPUs (AMD EPYC)."]}